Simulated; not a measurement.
{"formula": "Sb2Se", "space_group": "P2_1/m", "property": "relaxed structure and formation energy", "method": {"name": "r²SCAN+rVV10", "program": "dft", "known_error": "On crystals of molecules or chains in our tests, it missed measured formation enthalpies by 0.07 eV per atom and volumes by 3% on average. Its competing phases and elements may have used any of our builds. Put on one zero, their energies agreed within 0.13 meV per atom in nine of ten, but about one magnetic run in fifty ended in another state."}, "notes": ["A learned potential took the relaxation's first steps, and DFT finished it. No distortion of lower symmetry was looked for, except any that an order of spins or orbitals brings, so the crystal may be unstable against one.", "The values with spin–orbit coupling rest on a further run, with no atom moved. All the others leave it out.", "The hull is built from a list of measured and predicted phases of these elements, in the same method. Most of those were relaxed by a learned potential and then loosely by DFT, which in a few left the potential's cell as it was.", "A label such as Sb1 counts that element's sites, in the structure's order.", "The formation energy is relative to rhombohedral Sb and trigonal Se."], "caution": "Some of these results are doubtful; see the notes after them.", "structure": {"cell": {"a": 4.7, "b": 4.025, "c": 9.297, "beta": 93.02}, "sites": [["Sb", "2e", 0.0107, 0.25, 0.2215], ["Sb", "2e", 0.2937, 0.25, 0.5139], ["Se", "2e", 0.6909, 0.25, 0.8805]], "relaxed_in": "r²SCAN+rVV10", "before_relaxation": {"source": "a calculated one from the Alexandria database", "space_group": "P2_1/m", "cell": {"a": 4.775, "b": 4.076, "c": 9.312, "beta": 92.77}, "sites": [["Sb", "2e", 0.0057, 0.25, 0.2204], ["Sb", "2e", 0.2932, 0.25, 0.516], ["Se", "2e", 0.6953, 0.25, 0.8819]]}}, "values": {"formation_energy_eV_per_atom": -0.086, "energy_above_hull_meV_per_atom": 75, "cohesive_energy_eV_per_atom": 2.85, "band_gap_eV": 0.0, "states_at_fermi_level_per_eV_per_atom": 0.04, "unenhanced_sommerfeld_coefficient_mJ_per_K2_per_mol_of_atoms": 0.1, "density_g_per_cm3": 6.1, "volume_Å3_per_atom": 29.27, "magnetic_order": "none", "formation_energy_with_spin_orbit_eV_per_atom": -0.082, "band_gap_with_spin_orbit_eV": 0.0, "states_at_fermi_level_with_spin_orbit_per_eV_per_atom": 0.05, "dimensions_of_bonding": 1, "is_polar": false, "nearest_neighbours_Å": {"Sb–Se": 2.66, "Sb–Sb": 2.82}, "neighbours": {"Sb1": "3 Se (2 at 2.66 and 1 at 3.44 Å) and 1 Sb at 2.96 Å [SbSe₃, with angles of 83 and 99°; 2 more Se at 3.94 Å]", "Sb2": "3 Sb (2 at 2.82 and 1 at 2.96 Å) [trigonal pyramid]", "Se": "3 Sb (2 at 2.66 and 1 at 3.44 Å, the nearest two 99° apart)"}, "lowest_mixture_of_other_formulas": [{"formula": "Sb2Se3", "space_group": "Pnma", "share_of_atoms": 0.556, "formation_energy_eV_per_atom": -0.289, "structure_is_from": "the Materials Project"}, {"formula": "Sb", "share_of_atoms": 0.444}], "energy_above_that_mixture_meV_per_atom": 75}, "notes_on_the_results": {"notes": ["The states at the Fermi level are averaged over about 0.1 eV. Its bands overlap so little that this average may be what gives it most of them, so they and the Sommerfeld coefficient are only rough.", "Through its 3 Se, Sb1 shares edges with 2 Sb, and corners with 2 Sb (Sb–Se–Sb 99°).", "The strongest bonds, judged by their lengths, form chains, and the shortest contact between those is Sb–Sb at 3.42 Å.", "Another structure of this formula, one built by analogy with a form of Sb₂Te, in space group P-3m1, whose strongest bonds, judged by their lengths, form layers, lies 53 meV per atom below the crystal. That structure has a formation energy of −0.138 eV per atom and 29.5 Å³ per atom, and is listed with 9 atoms in its primitive cell. On its own mesh of k-points, that structure's gap is zero in r²SCAN+rVV10.", "No moments survive from a start with parallel spins.", "It has no gap, as the valence and conduction bands overlap, by at least 0.19 eV.", "With spin–orbit coupling it has no gap, as the valence and conduction bands overlap by at least 0.14 eV. Without it there is none, as they overlap by at least 0.19 eV. The two overlaps come from different k-points, so a change in them needn't all be the coupling's.", "Its bands, in r²SCAN+rVV10, touch or overlap only slightly, and that functional can close a real gap."]}, "run_times": {"relaxation_and_ground_state": ["The learned potential PET-MAD, first guess at the structure, which DFT may not use (6 atoms): 11 s on 4 vCPUs (AMD EPYC).", "r²SCAN+rVV10 single point, 3 runs (6 atoms): from 10 s (64 k-points, light settings) to 16 s (64 k-points, spin-polarised, light settings) on 4 vCPUs, summing to 37 s.", "r²SCAN+rVV10 relaxation, 4 runs (6 atoms): from 6 s (216 k-points, 2 steps) to 14 s (96 k-points, 12 steps) on 16 vCPUs (AMD EPYC), summing to 45 s.", "r²SCAN+rVV10 single point with band energies, 2 runs (6 atoms, 128 k-points): 8 s (bands at 223 k-points) and 18 s (bands at 1,196 k-points) on 16 vCPUs (AMD EPYC).", "r²SCAN+rVV10 single point with band energies, 2 runs (6 atoms, 128 k-points): 8 s (bands at 44 k-points) and 9 s (bands at 70 k-points) on 4 vCPUs (AMD EPYC).", "r²SCAN+rVV10 single point with density of states (6 atoms, 126 k-points, 1,008-point k-mesh for the density of states): 10 s on 16 vCPUs (AMD EPYC).", "r²SCAN+rVV10+SOC single point with density of states (6 atoms, 126 k-points, 1,008-point k-mesh for the density of states): 1.8 min on 16 vCPUs (AMD EPYC).", "r²SCAN+rVV10+SOC single point with band energies (6 atoms, 126 k-points, bands at 15 k-points): 11 s on 16 vCPUs (AMD EPYC).", "Together these used 58 vCPU-minutes."]}}